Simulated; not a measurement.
{"formula": "WMo2S6", "space_group": "P3m1", "property": "piezoelectric response", "method": {"name": "r²SCAN+rVV10, from the Berry phases and stresses of strained cells, the Born charges and the vibrations at Γ, at 0 K, with the response to a field in r²SCAN", "program": "dft", "known_error": "In our tests of r²SCAN on three crystals like wurtzite, d₃₃ was 2 to 20% from the measured one, and a soft crystal's coefficients, or those whose electrons' and atoms' parts largely cancel, can be much further off."}, "notes": ["The coefficients are the independent ones of one domain, in Voigt's notation, with x along a and y in the plane of a and b. e is for a held strain, and d for a free crystal. Both change sign in the inverted crystal.", "The values leave out spin–orbit coupling."], "caution": "Some of these results are doubtful; see the notes after them.", "structure": {"cell": {"a": 3.171, "c": 19.266}, "sites": [["W", "1a", 0, 0, 0], ["Mo", "1a", 0, 0, 0.3538], ["Mo", "1b", "1/3", "2/3", 0.6765], ["S", "1a", 0, 0, 0.5958], ["S", "1a", 0, 0, 0.7573], ["S", "1b", "1/3", "2/3", 0.0811], ["S", "1b", "1/3", "2/3", 0.273], ["S", "1b", "1/3", "2/3", 0.4346], ["S", "1b", "1/3", "2/3", 0.9189]], "relaxed_in": "r²SCAN+rVV10", "starting_structure": "a calculated one from the Alexandria database"}, "values": {"largest_longitudinal_e_C_per_m2": null, "largest_longitudinal_d_pC_per_N": null, "largest_shear_d_pC_per_N": null, "size_of_hydrostatic_d_pC_per_N": null, "largest_longitudinal_g_mV_m_per_N": null, "largest_thickness_coupling_k2_percent": null, "largest_shear_thickness_coupling_k2_percent": null, "largest_clamped_film_e31f_C_per_m2": null, "largest_harvesting_figure_GPa": null, "e_C_per_m2": null, "d_pC_per_N": null}, "ground_state": {"method": "r²SCAN+rVV10", "program": "dft", "energy_above_hull_meV_per_atom": 8, "magnetic_order": "none"}, "notes_on_the_results": {"notes": ["No reliable coefficients were found. With the atoms free, the lowest eigenvalue of the elastic constants, which counts a shear's constant twice, is −384.4 GPa, and still −13.7 GPa with the vibrations and strains stiffened by their likely error, so in this method the structure is mechanically unstable. The lowest eigenvalue belongs to the strain ε₄, with x along a and y in the plane of a and b. What the strained cells gave in r²SCAN+rVV10 follows. Those numbers are for a cell that is held in this shape, and don't count as results. Elastic constants, with the atoms free and no field: C₁₁ = 233, C₁₂ = 57.9, C₁₃ = 8.2, C₃₃ = 42.6, C₄₄ = −192 and C₁₄ = 0.0 GPa. Piezoelectric stress coefficients, with x along a and y in the plane of a and b: e₁₅ = −0.01, e₂₂ = −0.11, e₃₁ = 0.00 and e₃₃ = 0.00 C/m².", "The lowest vibration at Γ, at 5 cm⁻¹, is too near zero to tell whether the crystal would distort.", "The remaining notes are on the crystal's structure and ground state.", "At its size, the gap in r²SCAN+rVV10 is typically 20 to 40% too narrow, by our tests, and can be under half the real one."]}, "run_times": {"this_property": ["r²SCAN+rVV10 finite-difference Γ-point phonons with their ground state (9 atoms, 144 k-points): 48 s on 16 vCPUs (AMD EPYC).", "r²SCAN DFPT permittivity and Born charges with their ground state (9 atoms, 144 k-points, further k-points of its own for the field's response): 19 s on 16 vCPUs (AMD EPYC).", "r²SCAN+rVV10 single point with Berry-phase polarisation, 5 runs (9 atoms, 242 k-points): 13 to 24 s each on 4 vCPUs (AMD EPYC), summing to 1.7 min.", "Together these used 25 vCPU-minutes."]}}